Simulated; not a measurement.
{"formula": "K2Na2NbW3O12", "space_group": "Pmm2", "property": "band gap", "method": {"name": "HSE06, without phonons or spin–orbit coupling", "program": "dft", "known_error": "In our tests HSE06 left no gap in two magnets that are measured to have one of about 1 eV or more."}, "notes": ["The calculation keeps the crystal's symmetry, so it could miss a gap that needs orbitals or charges to order, or atoms to pair.", "Spin–orbit coupling, which is left out, can open a gap in a partly filled 4d or 5d shell.", "An atomic sphere holds only a third to three quarters of a 4d or 5d ion's spin.", "The remaining notes are on the crystal's structure and ground state.", "The magnetic orders were compared without spin–orbit coupling, which is strong on W, and can change which is lowest.", "r²SCAN+U can choose the wrong magnetic order, or give one to a crystal that really has none."], "caution": "Some of these results are doubtful; see the notes after them.", "values": {"band_gap_eV": 0.0, "sizes_of_the_largest_moments_within_atomic_spheres_μB": {"W": 0.12}}, "structure": {"cell": {"a": 3.924, "b": 7.878, "c": 7.873}, "sites": [["K", "2g", 0, 0.2495, 0], ["Na", "2g", 0, 0.2435, 0.4931], ["Nb", "1c", 0.5, 0, 0.2508], ["W", "1c", 0.5, 0, 0.7464], ["W", "1d", 0.5, 0.5, 0.2525], ["W", "1d", 0.5, 0.5, 0.7466], ["O", "1a", 0, 0, 0.2553], ["O", "1a", 0, 0, 0.7444], ["O", "1b", 0, 0.5, 0.2546], ["O", "1b", 0, 0.5, 0.7453], ["O", "1c", 0.5, 0, 0.5005], ["O", "1c", 0.5, 0, 0.997], ["O", "1d", 0.5, 0.5, 0.0086], ["O", "1d", 0.5, 0.5, 0.4932], ["O", "2h", 0.5, 0.2429, 0.7442], ["O", "2h", 0.5, 0.2524, 0.2551]], "relaxed_in": "r²SCAN+U (U = 3 eV on W)", "starting_structure": "a calculated one from the Materials Project"}, "ground_state": {"method": "r²SCAN+U", "program": "dft", "energy_above_hull_meV_per_atom": 16, "band_gap_eV": 0.0, "band_gap_with_spin_orbit_eV": 0.0, "magnetic_order": "antiferromagnetic"}, "notes_on_the_results": {"notes": ["The moments change markedly in HSE06: one on W is 0.03 μB, against 0.76 μB in r²SCAN+U.", "The remaining notes are on the crystal's structure and ground state.", "The lowest calculated mixture of competing phases rests on the fitted energy of W, with which that metal's compounds are usually off by 0.1 eV for each of its atoms, and seldom by over 0.3. Alloys and other metal-rich compounds of W are left out in r²SCAN+U, and one of them might lower the mixture.", "The ground state's Fermi level lies about 2.1 eV above a gap of about 0.6 eV, with 6 electrons between them for every 40 atoms.", "The crystal comes out as a metal with its U, which suits insulators: a U favours moments, and an order of charges or orbitals that would open a gap can be missed."]}, "run_times": {"this_property": ["HSE06 single point with band energies, 2 runs (40 atoms, 32 k-points, bands at 7 k-points, spin-polarised): 3.5 to 5.0 min each on 32 vCPUs (Intel Xeon).", "PBEsol+U single point, 6 runs (40 atoms, 6 k-points, spin-polarised): 12 to 23 s each on 4 vCPUs (Intel Xeon), summing to 1.9 min.", "PBEsol+U search for the lowest filling of the orbitals (40 atoms, 6 k-points, spin-polarised, light settings): 19 min on 4 vCPUs (Intel Xeon).", "Together these used 5.9 vCPU-hours."]}}